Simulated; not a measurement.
{"formula": "Sc3Rh4Si4", "space_group": "Immm", "property": "relaxed structure and formation energy", "method": {"name": "r²SCAN", "program": "dft", "known_error": "On alloys and other crystals with few anions or none in our tests, it missed measured formation enthalpies by 0.05 eV per atom and volumes by 1.5% on average. Its competing phases and elements may have used any of our builds. Put on one zero, their energies agreed within 0.13 meV per atom in nine of ten, but about one magnetic run in fifty ended in another state."}, "notes": ["A learned potential took the relaxation's first steps, and DFT finished it. No distortion of lower symmetry was looked for, except any that an order of spins or orbitals brings, so the crystal may be unstable against one.", "The hull is built from a list of measured and predicted phases of these elements, in the same method. Most of those were relaxed by a learned potential and then loosely by DFT, which in a few left the potential's cell as it was.", "In our tests the cohesive energies of 22 transition metals missed by 0.4 eV per atom on average, and a compound carries its elements' errors in proportion.", "The states at the Fermi level are averaged over about 0.1 eV.", "A label such as Sc1 counts that element's sites, in the structure's order.", "The formation energy is relative to hcp Sc (ferromagnetic in r²SCAN, unlike the real metal; the moments lower that metal by about 40 meV per Sc atom), fcc Rh and diamond Si.", "Our list of phases has no other structure of this formula, so none was compared."], "structure": {"cell": {"a": 3.835, "b": 6.88, "c": 12.95}, "sites": [["Sc", "2a", 0, 0, 0], ["Sc", "4j", 0.5, 0, 0.3752], ["Rh", "8l", 0, 0.3006, 0.3287], ["Si", "4h", 0, 0.1803, 0.5], ["Si", "4i", 0, 0, 0.2202]], "relaxed_in": "r²SCAN", "before_relaxation": {"source": "a calculated one from the Open Quantum Materials Database", "space_group": "Immm", "cell": {"a": 3.843, "b": 6.931, "c": 13.046}, "sites": [["Sc", "2a", 0, 0, 0], ["Sc", "4j", 0.5, 0, 0.376], ["Rh", "8l", 0, 0.3007, 0.3291], ["Si", "4h", 0, 0.1801, 0.5], ["Si", "4i", 0, 0, 0.2207]]}}, "values": {"formation_energy_eV_per_atom": -1.086, "energy_above_hull_meV_per_atom": 49, "cohesive_energy_eV_per_atom": 5.86, "band_gap_eV": 0.0, "states_at_fermi_level_per_eV_per_atom": 0.44, "unenhanced_sommerfeld_coefficient_mJ_per_K2_per_mol_of_atoms": 1.03, "density_g_per_cm3": 6.4, "volume_Å3_per_atom": 15.53, "magnetic_order": "none", "dimensions_of_bonding": 3, "is_polar": false, "nearest_neighbours_Å": {"Rh–Si": 2.37, "Sc–Si": 2.78}, "neighbours": {"Sc1": "6 Si (2 at 2.85 and 4 at 2.92 Å) and 8 Rh at 3.24 Å", "Sc2": "6 Si (2 at 2.78 and 4 at 2.80 Å), 6 Rh (4 at 2.88 and 2 at 2.98 Å) and 1 Sc at 3.23 Å", "Rh": "4 Si (1 at 2.37, 2 at 2.44 and 1 at 2.50 Å), 3 Rh (1 at 2.74 and 2 at 2.88 Å) and 5 Sc (2 at 2.88, 1 at 2.98 and 2 at 3.24 Å)", "Si1": "2 Rh at 2.37 Å, 1 Si at 2.48 Å and 6 Sc (4 at 2.80 and 2 at 2.92 Å)", "Si2": "6 Rh (4 at 2.44 and 2 at 2.50 Å) and 3 Sc (2 at 2.78 and 1 at 2.85 Å)"}, "lowest_mixture_of_other_formulas": [{"formula": "ScRhSi", "space_group": "Pnma", "share_of_atoms": 0.545, "formation_energy_eV_per_atom": -1.174, "structure_is_from": "the Materials Project"}, {"formula": "ScRh2Si2", "space_group": "I4/mmm", "share_of_atoms": 0.455, "formation_energy_eV_per_atom": -1.088, "structure_is_by_analogy": true}], "energy_above_that_mixture_meV_per_atom": 49}, "notes_on_the_results": {"notes": ["The relaxed crystal is itself among the listed phases, one from OQMD.", "No lower state came from starting with parallel spins."]}, "run_times": {"relaxation_and_ground_state": ["The learned potential PET-MAD, first guess at the structure, which DFT may not use (11 atoms): 13 s on 4 vCPUs (AMD EPYC).", "r²SCAN single point, 5 runs (11 atoms): from 8 s (192 k-points, light settings) to 20 s (540 k-points) on 4 vCPUs (AMD EPYC), summing to 68 s.", "r²SCAN relaxation (11 atoms, 240 k-points, 5 steps): 10 s on 16 vCPUs (AMD EPYC).", "r²SCAN single point with band energies (11 atoms, 240 k-points, bands at 210 k-points): 9 s on 16 vCPUs (AMD EPYC).", "Together these used 10 vCPU-minutes."]}}